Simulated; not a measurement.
{"formula": "BiCr2GeO8", "space_group": "Cmmm", "property": "electric field gradients and quadrupole couplings", "method": {"name": "r²SCAN+U (U = 1 eV on Cr)", "program": "dft", "known_error": "In our tests on 74 crystals, none a known magnet or with a U, 83 quadrupole couplings lay typically 10% from the measured ones, but small ones can be far off, and in four salts with nearly degenerate d orbitals Fe's Mössbauer splittings were mostly 1.6 to 3 times too large."}, "notes": ["The gradients are for atoms at rest. Vzz is the tensor's principal value of largest size. A coupling is the size of eQVzz/h, for the isotope's tabulated quadrupole moment Q (Stone, IAEA, INDC(NDS)-0833, 2021, and for Bi arXiv:2503.19488). A site's number counts its element's sites in the structure's order. The gradients are calculated with harder PAW data than usual, which can change the gradients at elements other than Bi by about a tenth.", "Spin–orbit coupling is left out, which can move the gradients at and beside Bi. In our tests it moved some heavy elements' by next to nothing, and Bi's in Bi₂Se₃ by over half.", "The gradients are those of the magnetic state, whose order, uneven filling of the orbitals or slight distortion can give a site a gradient or an asymmetry that the structure's symmetry forbids. Where it makes a site's atoms differ, the largest is given. An NQR line leaves out the hyperfine field of that order, which would split it.", "The remaining notes are on the crystal's structure and ground state.", "r²SCAN+U can choose the wrong magnetic order, or give one to a crystal that really has none."], "caution": "Some of these results are doubtful; see the notes after them.", "structure": {"cell": {"a": 6.428, "b": 6.461, "c": 6.112}, "sites": [["Bi", "2a", 0, 0, 0], ["Cr", "4l", 0, 0.5, 0.2634], ["Ge", "2d", 0, 0, 0.5], ["O", "4g", 0.3197, 0, 0], ["O", "4h", 0.3028, 0, 0.5], ["O", "8n", 0, 0.1973, 0.2732]], "relaxed_in": "r²SCAN+U (U = 1 eV on Cr)", "starting_structure": "a calculated one from the Alexandria database"}, "values": {"sites": {"Bi": {"Vzz_1e21_V_per_m2": 26.8, "asymmetry": 0.33, "Vzz_axis": "along b", "isotope": "209Bi", "quadrupole_coupling_size_MHz": 274, "highest_NQR_line_MHz": 45.2}, "Cr": {"Vzz_1e21_V_per_m2": -2.55, "asymmetry": 0.67, "isotope": "53Cr", "quadrupole_coupling_size_MHz": 9.25, "highest_NQR_line_MHz": 4.96}, "Ge": {"Vzz_1e21_V_per_m2": 3.73, "asymmetry": 0.49, "isotope": "73Ge", "quadrupole_coupling_size_MHz": 17.7, "highest_NQR_line_MHz": 2.89}, "O1": {"Vzz_1e21_V_per_m2": 9.09, "asymmetry": 0.88, "isotope": "17O", "quadrupole_coupling_size_MHz": 5.63, "highest_NQR_line_MHz": 1.52}, "O2": {"Vzz_1e21_V_per_m2": 5.37, "asymmetry": 0.6, "isotope": "17O", "quadrupole_coupling_size_MHz": 3.32, "highest_NQR_line_MHz": 0.939}, "O3": {"Vzz_1e21_V_per_m2": -11.7, "asymmetry": 0.26, "isotope": "17O", "quadrupole_coupling_size_MHz": 7.25, "highest_NQR_line_MHz": 2.15}}}, "ground_state": {"method": "r²SCAN+U", "program": "dft", "energy_above_hull_meV_per_atom": 103, "magnetic_order": "ferromagnetic"}, "notes_on_the_results": {"notes": ["By Löwdin's projections, Bi's p orbital along the axis of Vzz holds 0.54 electrons, and the two across it 0.55 each on average. These counts move charge from anions to cations, so they compare only between sites with like neighbours, and to about 0.03 electron. In our tests an imbalance of under 0.2 electron followed the gradient poorly.", "At Cr, Ge, O1, O2 and O3, a coarser mesh of k-points may change the gradient by up to a quarter, or by 0.04 × 10²¹ V/m² where it is small.", "Where the asymmetry is near 1, Vzz's sign and axis say little.", "The remaining notes are on the crystal's structure and ground state.", "The electrons with a U may settle in several states, and this is the lowest that a search found in this cell.", "The crystal comes out as a metal with its U, which suits insulators: a U favours moments, and an order of charges or orbitals that would open a gap can be missed."]}, "run_times": {"this_property": ["r²SCAN+U single point with electric field gradients, 2 runs (12 atoms, spin-polarised, 800 eV cutoff): 43 s (720 k-points) and 59 s (1,372 k-points) on 16 vCPUs (AMD EPYC).", "r²SCAN+U single point (12 atoms, 768 k-points, spin-polarised): 47 s on 16 vCPUs (Intel Xeon).", "Together these used 40 vCPU-minutes."]}}